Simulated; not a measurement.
{"material": "amorphous SiO₂/largely crystalline HfO₂ with an oxide layer of 50% La and 50% Pr", "family": "dipole layers between amorphous silica and largely crystalline hafnia", "design": {"dopant": "Pr", "codopant": "La", "share": 50}, "added_cations_1e14_per_cm2": {"La": 3.63, "Pr": 3.63}, "method": "Learned potentials made this structure. NEP89 quenched the two films, and PET-MAD relaxed them, and then, with every mass set to 25 u, melted the middle of the stack at 5000 K, held it at 3200 K for 4.5 ps, cooled it to 1400 K in 9 ps and then to 100 K, and relaxed it. r²SCAN in our DFT code at 500 eV (PAW, Γ point, dipole correction) then relaxed it for up to 12 steps, towards 0.12 eV/Å. Atoms tagged 0 stayed where the potentials put them, and those tagged 2 moved as one body. The undoped stacks' and crystalline oxides' values were calculated beforehand in our DFT code, with the same PAW files. A threshold shift is the vacuum step of a blank, which is the same stack with a layer of HfO₂, less this stack's. The learned potential is poor for open 4f shells, so it melted La in place of Pr, and only the DFT relaxation tells the two apart. There Pr is trivalent, with its 4f electrons held in the core, so their levels are left out of the gap.", "check_against_measurements": "This method missed its check: for six elements, differences between mean shifts were 0.32 V off, where 0.25 was allowed and predicting no change gives 0.44. That supports a large change's direction, and not its size. The other quantities are unchecked. No measured shift was compared for Pr.", "limits": "There is no silicon channel, gate metal or fixed charge, and the layer was put at the interface by hand. The potentials have no explicit long-range electrostatics. PET-MAD's energies favour large dipoles more than r²SCAN's do, so it probably exaggerates differences between layers. The slab's free faces can set its gap. The melt's height is fixed by an assumed volume for each oxide, which the added thickness mostly repeats.", "note": "This is one small glass. Its step scatters from glass to glass by 0.6 to 1.2 V, depending on the layer, so only the mean of many is a prediction. A state's shares are as our DFT code divides it among the atoms, and another division would give other shares.", "caution": "Some of these results are doubtful; see the notes after them.", "zero_of_the_shifts": "The blank only adds HfO₂ to HfO₂, which should shift nothing, yet its vacuum step lies 0.26 ± 0.05 V from that of the stack with no layer, for an unknown cause. So the zero of these shifts is unsure by about that much, and those from the blank were mostly more negative than the measured ones.", "threshold_shift_of_all_cells_V": {"mean": -0.665, "standard_error": 0.074, "cells": 126, "mean_from_the_stack_with_no_layer": -0.4}, "r2SCAN": {"vacuum_step_hafnia_less_silica_eV": -1.532, "slab_gap_eV": 3.703, "highest_filled_state_shares": {"O": 0.94, "Si": 0.05, "Hf": 0.0, "Pr": 0.0, "La": 0.0}, "lowest_empty_state_shares": {"O": 0.39, "Si": 0.0, "Hf": 0.61, "Pr": 0.0, "La": 0.0}, "threshold_shift_V": 0.242, "largest_force_left_eV_per_angstrom": 0.95, "dopants": {"La": {"effective_coordination_number": 5.24, "oxygen_bond_angstrom": 2.417, "share_of_its_oxygens_on_Si": 0.37, "share_of_its_oxygens_on_Hf": 0.58}, "Pr": {"effective_coordination_number": 5.49, "oxygen_bond_angstrom": 2.385, "share_of_its_oxygens_on_Si": 0.41, "share_of_its_oxygens_on_Hf": 0.55}}, "Si_O_Si_bridges": 43, "oxygens_on_one_Si": 10, "O_O_bonds": 0}, "structure_from_the_learned_potentials": {"cell_angstrom": [10.5, 10.5, 29.0], "elements": "O O O Si O Si Si Si Si O O O Si O O Si O O Si O Si O O Si O Si O Si O Si O O O O O Si O O Si O Si O O O O O O Si O O O O O O O Si O Si Si Si Si O Si O O O O O Si O O O O Hf O Hf Hf O O O O O O O O O Hf Hf O O O Hf O Hf O O O O Hf O Hf O O O Hf O Hf Hf O O O O Hf Hf Hf O Hf Hf O Hf O O O Hf Hf Hf O O O Hf O Hf O O O O O O O O Hf O O O O Pr O Pr O La La O O O La O O O O Pr O Pr La O", "tags": "10100111100101111100001100001000111111010101001000010001111010110101010022122122122221112121112222212211211121221221111211112212122111212111122211111111111111111111", "positions_angstrom": [[3.032, 5.653, 9.59], [8.64, 5.703, 7.315], [1.937, 9.756, 8.974], [5.654, 4.928, 6.505], [6.681, 10.021, 8.614], [5.719, 0.772, 8.867], [1.371, 9.751, 12.497], [9.91, 8.148, 13.372], [1.713, 4.895, 9.001], [6.353, 4.644, 7.951], [8.553, 8.902, 7.196], [1.029, 2.766, 14.498], [1.719, 0.686, 8.296], [8.099, 0.84, 11.747], [9.339, 4.5, 12.356], [9.426, 0.589, 10.859], [4.34, 0.084, 9.451], [9.91, 2.107, 10.535], [2.967, 1.622, 5.726], [2.766, 3.223, 5.415], [8.082, 9.222, 8.694], [2.188, 3.916, 7.784], [7.933, 7.948, 9.694], [0.942, 2.602, 10.631], [8.873, 7.211, 5.167], [7.969, 4.474, 8.161], [9.904, 9.843, 5.155], [2.728, 4.519, 6.369], [7.013, 3.436, 11.784], [0.227, 0.651, 5.696], [0.451, 7.987, 6.537], [4.494, 1.259, 5.233], [7.323, 6.046, 11.48], [9.121, 10.225, 9.517], [8.372, 4.46, 9.713], [3.711, 7.023, 8.882], [1.705, 1.726, 9.512], [6.095, 8.257, 11.708], [8.563, 2.838, 5.774], [2.754, 4.554, 13.305], [8.208, 5.837, 5.744], [6.223, 1.689, 10.095], [2.876, 1.287, 7.321], [3.55, 2.089, 13.964], [8.455, 3.114, 7.387], [5.592, 3.574, 5.639], [0.893, 8.19, 12.6], [9.53, 8.482, 5.983], [0.432, 0.506, 7.312], [6.58, 5.996, 5.696], [1.726, 0.815, 5.034], [3.438, 8.059, 10.169], [4.114, 5.325, 6.63], [0.811, 6.047, 8.323], [7.326, 1.817, 5.358], [7.551, 7.708, 11.267], [1.736, 2.459, 12.006], [2.295, 2.971, 13.469], [3.159, 9.634, 10.007], [1.43, 6.865, 7.071], [6.769, 1.808, 11.641], [1.761, 5.754, 5.92], [8.141, 4.567, 11.335], [0.957, 4.149, 10.17], [8.563, 4.352, 5.088], [4.28, 4.894, 15.801], [5.712, 1.647, 7.472], [5.245, 6.799, 9.05], [5.797, 2.002, 5.901], [0.159, 0.003, 11.724], [2.737, 7.598, 7.701], [9.898, 2.016, 5.392], [8.194, 3.042, 22.152], [9.668, 10.041, 23.537], [9.428, 1.313, 16.531], [9.67, 3.041, 23.537], [1.831, 8.291, 22.434], [6.899, 8.234, 20.282], [0.464, 4.789, 23.904], [2.944, 6.541, 22.149], [6.58, 3.118, 18.133], [5.665, 6.543, 21.955], [8.523, 1.292, 23.965], [3.272, 4.791, 23.963], [8.192, 6.544, 22.153], [7.837, 8.094, 16.53], [5.563, 2.936, 19.849], [2.983, 5.958, 14.771], [0.463, 8.292, 23.908], [9.955, 9.371, 17.915], [5.664, 10.041, 21.956], [5.936, 10.074, 19.848], [1.696, 8.274, 20.273], [0.249, 6.699, 19.86], [0.417, 3.04, 21.949], [5.712, 1.291, 23.912], [2.946, 3.041, 22.149], [8.523, 8.293, 23.966], [4.418, 3.04, 23.539], [3.457, 7.432, 16.482], [7.081, 1.292, 22.441], [3.27, 1.292, 23.962], [5.836, 9.172, 14.916], [1.334, 5.396, 15.688], [7.083, 4.792, 22.439], [1.591, 1.273, 20.311], [5.454, 6.714, 19.826], [0.359, 9.942, 19.663], [0.415, 10.04, 21.95], [1.258, 6.839, 18.166], [0.415, 6.542, 21.95], [8.524, 4.794, 23.964], [8.384, 8.317, 18.441], [7.079, 8.293, 22.442], [1.833, 4.79, 22.434], [3.66, 6.303, 19.196], [2.86, 8.082, 18.286], [2.901, 1.446, 18.603], [4.638, 8.668, 19.157], [4.415, 10.041, 23.54], [2.037, 10.039, 18.255], [1.287, 2.681, 18.135], [1.044, 4.759, 20.12], [7.733, 4.888, 18.078], [1.832, 1.292, 22.433], [9.668, 6.542, 23.537], [9.61, 1.075, 19.525], [5.712, 4.79, 23.909], [6.372, 6.464, 18.098], [4.416, 6.54, 23.539], [5.667, 3.04, 21.955], [8.135, 1.588, 18.002], [6.494, 4.83, 20.209], [7.324, 10.144, 18.4], [3.27, 8.291, 23.961], [4.152, 7.119, 13.543], [0.463, 1.292, 23.905], [6.932, 1.411, 20.311], [9.614, 8.396, 20.193], [9.079, 3.444, 18.688], [0.173, 2.831, 19.789], [2.943, 10.042, 22.15], [8.192, 10.042, 22.153], [5.711, 8.291, 23.914], [4.539, 1.005, 19.665], [4.528, 9.918, 13.339], [3.83, 3.329, 18.975], [4.81, 6.286, 11.503], [7.806, 4.907, 16.148], [1.059, 0.774, 15.756], [5.105, 2.588, 15.634], [2.049, 10.208, 13.88], [3.36, 1.469, 16.691], [8.737, 8.264, 12.205], [7.932, 10.087, 15.349], [2.715, 10.0, 11.521], [9.902, 9.515, 14.265], [6.818, 1.333, 16.343], [9.673, 6.82, 14.194], [2.394, 4.812, 17.776], [9.045, 6.303, 18.779], [5.94, 7.047, 15.805], [9.822, 4.672, 14.661], [5.87, 1.259, 12.841]]}, "structure_after_r2SCAN": {"cell_angstrom": [10.5, 10.5, 29.0], "elements": "O O O Si O Si Si Si Si O O O Si O O Si O O Si O Si O O Si O Si O Si O Si O O O O O Si O O Si O Si O O O O O O Si O O O O O O O Si O Si Si Si Si O Si O O O O O Si O O O O Hf O Hf Hf O O O O O O O O O Hf Hf O O O Hf O Hf O O O O Hf O Hf O O O Hf O Hf Hf O O O O Hf Hf Hf O Hf Hf O Hf O O O Hf Hf Hf O O O Hf O Hf O O O O O O O O Hf O O O O Pr O Pr O La La O O O La O O O O Pr O Pr La O", "tags": "10100111100101111100001100001000111111010101001000010001111010110101010022122122122221112121112222212211211121221221111211112212122111212111122211111111111111111111", "positions_angstrom": [[3.104, 5.661, 9.541], [8.64, 5.703, 7.315], [1.96, 9.761, 8.984], [5.654, 4.928, 6.505], [6.681, 10.021, 8.614], [5.713, 0.766, 8.857], [1.231, 9.787, 12.452], [9.754, 8.216, 13.47], [1.751, 4.921, 8.994], [6.353, 4.644, 7.951], [8.553, 8.902, 7.196], [0.891, 2.907, 14.412], [1.719, 0.686, 8.296], [8.093, 0.948, 11.726], [9.381, 4.454, 12.302], [9.38, 0.662, 10.767], [4.343, 0.105, 9.516], [9.874, 2.165, 10.443], [2.967, 1.622, 5.726], [2.766, 3.223, 5.415], [8.082, 9.222, 8.694], [2.188, 3.916, 7.784], [8.061, 7.938, 9.667], [0.908, 2.643, 10.579], [8.873, 7.211, 5.167], [7.969, 4.474, 8.161], [9.904, 9.843, 5.155], [2.728, 4.519, 6.369], [6.996, 3.56, 11.663], [0.227, 0.651, 5.696], [0.451, 7.987, 6.537], [4.494, 1.259, 5.233], [7.415, 6.098, 11.464], [9.068, 10.306, 9.449], [8.436, 4.498, 9.685], [3.761, 7.037, 8.821], [1.683, 1.733, 9.499], [6.129, 8.263, 11.541], [8.563, 2.838, 5.774], [2.405, 4.782, 13.114], [8.208, 5.837, 5.744], [6.214, 1.74, 10.05], [2.876, 1.287, 7.321], [3.516, 2.508, 13.803], [8.455, 3.114, 7.387], [5.592, 3.574, 5.639], [0.802, 8.24, 12.768], [9.53, 8.482, 5.983], [0.432, 0.506, 7.312], [6.58, 5.996, 5.696], [1.726, 0.815, 5.034], [3.49, 8.046, 10.141], [4.114, 5.325, 6.63], [0.811, 6.047, 8.323], [7.326, 1.817, 5.358], [7.6, 7.75, 11.22], [1.677, 2.445, 11.96], [2.101, 3.195, 13.374], [3.173, 9.61, 10.025], [1.43, 6.865, 7.071], [6.78, 1.949, 11.556], [1.761, 5.754, 5.92], [8.195, 4.63, 11.291], [0.985, 4.19, 10.162], [8.563, 4.352, 5.088], [3.825, 5.268, 15.714], [5.712, 1.647, 7.472], [5.3, 6.879, 8.867], [5.797, 2.002, 5.901], [0.077, -0.018, 11.593], [2.737, 7.598, 7.701], [9.898, 2.016, 5.392], [7.822, 3.412, 21.768], [9.296, 10.411, 23.152], [9.095, 1.915, 15.999], [9.297, 3.411, 23.153], [1.458, 8.66, 22.049], [6.526, 8.615, 19.963], [0.091, 5.159, 23.52], [2.571, 6.91, 21.765], [6.358, 3.394, 17.794], [5.292, 6.912, 21.571], [8.15, 1.662, 23.581], [2.899, 5.161, 23.579], [7.82, 6.914, 21.769], [7.542, 8.613, 15.952], [5.27, 3.256, 19.476], [2.635, 6.241, 14.501], [0.091, 8.661, 23.523], [9.661, 9.921, 17.423], [5.291, 10.411, 21.572], [5.624, 10.425, 19.469], [1.337, 8.648, 19.916], [-0.112, 7.084, 19.456], [0.045, 3.41, 21.565], [5.34, 1.66, 23.528], [2.574, 3.411, 21.764], [8.151, 8.663, 23.581], [4.045, 3.41, 23.155], [3.08, 7.868, 16.071], [6.709, 1.662, 22.056], [2.898, 1.662, 23.578], [5.423, 9.591, 14.587], [1.038, 5.596, 15.496], [6.71, 5.162, 22.055], [1.264, 1.628, 19.939], [5.165, 7.119, 19.427], [0.027, 10.324, 19.296], [0.042, 10.41, 21.566], [0.924, 7.254, 17.804], [0.043, 6.911, 21.566], [8.152, 5.164, 23.58], [8.116, 8.742, 17.809], [6.707, 8.662, 22.058], [1.46, 5.159, 22.049], [3.363, 6.696, 18.809], [2.55, 8.445, 17.902], [2.629, 1.755, 18.22], [4.328, 9.057, 18.739], [4.042, 10.41, 23.156], [1.675, 10.377, 17.915], [1.039, 3.01, 17.771], [0.733, 5.131, 19.738], [7.411, 5.268, 17.729], [1.459, 1.661, 22.049], [9.296, 6.911, 23.152], [9.297, 1.467, 19.115], [5.34, 5.16, 23.525], [6.139, 6.934, 17.722], [4.043, 6.91, 23.155], [5.295, 3.41, 21.571], [7.876, 1.907, 17.54], [6.167, 5.193, 19.786], [7.047, 10.491, 18.075], [2.898, 8.661, 23.577], [4.226, 7.007, 13.437], [0.091, 1.662, 23.52], [6.604, 1.768, 19.956], [9.265, 8.792, 19.669], [8.836, 3.849, 18.238], [-0.134, 3.199, 19.383], [2.57, 10.411, 21.765], [7.819, 10.412, 21.768], [5.339, 8.661, 23.53], [4.195, 1.381, 19.413], [4.004, 10.829, 13.423], [3.701, 3.601, 18.268], [4.915, 6.35, 11.4], [7.294, 5.165, 15.809], [0.554, 0.81, 15.677], [4.855, 3.08, 15.762], [1.732, 10.502, 13.796], [3.195, 1.497, 16.375], [8.682, 8.42, 12.212], [7.482, 10.577, 14.492], [2.651, 9.923, 11.545], [9.693, 9.614, 14.302], [6.545, 1.578, 15.974], [9.451, 6.848, 14.172], [2.065, 5.173, 17.505], [8.755, 6.699, 18.274], [5.563, 7.466, 15.419], [9.573, 4.642, 14.647], [5.934, 1.475, 12.811]]}, "notes_on_the_results": {"known_limit": "Where our DFT code holds a lanthanide's 4f shell in the core, it uses pslibrary's PAW files with an added f projector. That projector was set by agreement with VASP, so a repeat in VASP isn't wholly independent. "}, "run_times": ["melt and quench of 2 cells with the learned potential PET-MAD, 64 runs (164 atoms): 2,612 to 6,873 s each on 4 vCPUs (AMD EPYC, Intel Xeon).", "r²SCAN relaxation in our DFT code, 126 runs (164 atoms): 172 to 1,145 s each on 16 vCPUs (AMD EPYC, Intel Xeon).", "HSE06 single point in our DFT code, 4 runs (164 atoms): 485 to 807 s each on 16 vCPUs (AMD EPYC, Intel Xeon)."]}